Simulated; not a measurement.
{"formula": "Tl2Ge2Se5", "space_group": "C2/c", "property": "relaxed structure and formation energy", "method": {"name": "r²SCAN+rVV10", "program": "our DFT code"}, "notes": ["A learned potential took the relaxation's first steps, and DFT finished it. No distortion of lower symmetry was looked for, except any that an order of spins or orbitals brings, so the crystal may be unstable against one.", "The values with spin–orbit coupling rest on a further run, with no atom moved. All the others leave it out. In our tests on six compounds, our DFT code and VASP differed by 0.01 eV per atom on average in the coupling's effect on the formation energy.", "The hull is built from a list of measured and predicted phases of these elements, in the same method. Most of those were relaxed by a learned potential and then loosely by DFT, which in a few left the potential's cell as it was.", "Without spin–orbit coupling, which lowers free atoms of Tl, Pb, Bi and Po, the cohesive energy is too high.", "A label such as Tl1 counts that element's sites, in the structure's order.", "The formation energy is relative to hcp Tl, diamond Ge and trigonal Se.", "Our list of phases has no other structure of this formula, so none was compared.", "The gap in r²SCAN+rVV10 is typically 20 to 30% too narrow, by our tests."], "values": {"formation_energy_eV_per_atom": -0.403, "energy_above_hull_meV_per_atom": 0, "cohesive_energy_eV_per_atom": 3.33, "band_gap_eV": 1.69, "gap_is_direct": false, "least_direct_gap_eV": 1.79, "density_g_per_cm3": 6.06, "volume_Å3_per_atom": 28.87, "magnetic_order": "none", "formation_energy_with_spin_orbit_eV_per_atom": -0.371, "band_gap_with_spin_orbit_eV": 1.62, "least_direct_gap_with_spin_orbit_eV": 1.73, "dimensions_of_bonding": 3, "is_polar": false, "nearest_neighbours_Å": {"Ge–Se": 2.28, "Tl–Se": 3.11}, "neighbours": {"Tl1": "6 Se at 3.12 to 3.55 Å [1 more Se at 3.75 Å]", "Tl2": "7 Se at 3.11 to 3.73 Å [2 more Se at 3.93 Å]", "Ge1 and Ge2": "4 Se at 2.28 to 2.40 Å [GeSe₄ tetrahedron, angles 101 to 114°]", "Se1, Se2 and Se5": "2 Ge at 2.37 to 2.40 Å (102 to 104° apart) and 2 Tl at 3.31 to 3.65 Å", "Se3": "2 Ge at 2.37 Å (106° apart) and 1 Tl at 3.37 Å", "Se4": "1 Ge at 2.28 Å and 3 Tl (1 at 3.11, 1 at 3.12 and 1 at 3.36 Å)", "Se6": "1 Ge at 2.30 Å and 4 Tl at 3.12 to 3.47 Å"}, "shortest_distances_of_other_pairs_Å": {"Ge–Ge": 3.74, "Tl–Ge": 3.81}, "lowest_mixture_of_other_formulas": [{"formula": "Tl2GeSe3", "space_group": "P-1", "share_of_atoms": 0.667, "formation_energy_eV_per_atom": -0.432, "structure_is_from": "the Materials Project"}, {"formula": "GeSe2", "space_group": "I-42d", "share_of_atoms": 0.333, "formation_energy_eV_per_atom": -0.301, "structure_is_from": "the Materials Project"}], "energy_above_that_mixture_meV_per_atom": -15}, "measured": ["Measured at an unlisted temperature: a = 15.602 Å, b = 15.549 Å, c = 9.052 Å and β = 107.10° (Zeitschrift für Naturforschung B 36, 521, 1981; COD 7222664). The relaxed volume is 0.9% smaller. In the measured cell, the relaxed fractional coordinates put every atom within 0.05 Å of its measured place.", "Measured on Tl2Ge2Se5 (monoclinic): band gap 2.0 eV.", "Measured: density 6 g/cm³ (Tl4Ge4S10 type, X-ray density, X-ray diffraction).", "Measured: volume 29.15 Å³/atom (diffraction)."], "structure": {"cell": {"a": 15.604, "b": 15.494, "c": 9.002, "beta": 107.2}, "sites": [["Tl", "8f", 0.1397, 0.0601, 0.0962], ["Tl", "8f", 0.1727, 0.3685, 0.405], ["Ge", "8f", 0.068, 0.2022, 0.6104], ["Ge", "8f", 0.1079, 0.375, 0.913], ["Se", "4e", 0, 0.5307, 0.25], ["Se", "4e", 0, 0.8953, 0.25], ["Se", "8f", 0.0458, 0.2843, 0.0663], ["Se", "8f", 0.1209, 0.1225, 0.4431], ["Se", "8f", 0.1846, 0.287, 0.7739], ["Se", "8f", 0.217, 0.4568, 0.0834]], "relaxed_in": "r²SCAN+rVV10", "before_relaxation": {"source": "a measured one from the Crystallography Open Database", "space_group": "C2/c", "cell": {"a": 15.602, "b": 15.549, "c": 9.052, "beta": 107.1}, "sites": [["Tl", "8f", 0.1386, 0.0611, 0.1006], ["Tl", "8f", 0.1726, 0.3695, 0.4017], ["Ge", "8f", 0.0681, 0.2026, 0.6104], ["Ge", "8f", 0.1078, 0.3749, 0.9118], ["Se", "4e", 0, 0.5327, 0.25], ["Se", "4e", 0, 0.8943, 0.25], ["Se", "8f", 0.0447, 0.2844, 0.065], ["Se", "8f", 0.1206, 0.1211, 0.4468], ["Se", "8f", 0.1841, 0.2863, 0.7728], ["Se", "8f", 0.2169, 0.4559, 0.0798]]}}, "notes_on_the_results": {"notes": ["Through its 6 Se, Tl1 shares faces with 2 Tl, edges with 2 Tl and 1 Ge, and corners with 2 Tl (Tl–Se–Tl 139 to 156°) and 6 Ge. Through its 7 Se, Tl2 shares faces with 3 Tl, edges with 3 Ge, and corners with 3 Tl and 5 Ge. Through its 4 Se, Ge1 shares an edge with 1 Tl, and corners with 7 Tl and 3 Ge (Ge–Se–Ge 102 to 106°). Through its 4 Se, Ge2 shares edges with 3 Tl, and corners with 4 Tl and 3 Ge (Ge–Se–Ge 103 to 106°).", "The relaxed crystal is itself among the listed phases, one from the Materials Project, and the Materials Project or the COD lists a sample in its space group.", "No moments survive from a start with parallel spins.", "The band gap is indirect, from a point near k = (0.15, 0, 0.28) to the zone-boundary point k = (0.5, 0.5, 0). At their nearest, the two edges' k-points lie 0.30 Å⁻¹ apart. The least direct gap lies at Γ. Here k is in the reciprocal axes of the conventional cell."], "on_the_method": {"known_error": "On compounds with a large volume per atom in our tests, it missed measured formation enthalpies by 0.06 eV per atom and volumes by 1.7% on average. Its competing phases and elements may have used any of our builds. Put on one zero, their energies agreed within 0.13 meV per atom in nine of ten, but about one magnetic run in fifty ended in another state."}}, "run_times": {"relaxation_and_ground_state": ["The learned potential PET-MAD, first guess at the structure, which DFT may not use (36 atoms): 12 s on 4 vCPUs (Intel Xeon).", "Our DFT code, r²SCAN+rVV10 single point, 2 runs (36 atoms): 10 s (9 k-points) and 26 s (12 k-points, spin-polarised) on 16 vCPUs (AMD EPYC).", "Our DFT code, r²SCAN+rVV10 relaxation, 2 runs (36 atoms): 37 s (12 k-points, 9 steps) and 43 s (45 k-points, 5 steps) on 16 vCPUs (AMD EPYC).", "Our DFT code, r²SCAN+rVV10 single point with band energies, 3 runs (36 atoms, 12 k-points): from 35 s (bands at 32 k-points) to 57 s (bands at 46 k-points) on 16 vCPUs, summing to 2.3 min.", "Our DFT code, r²SCAN+rVV10+SOC single point with band energies (36 atoms, 9 k-points, bands at 10 k-points): 54 s on 16 vCPUs (AMD EPYC).", "Together these used 82 vCPU-minutes."]}}